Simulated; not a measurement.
{"formula": "LaInS2", "space_group": "P6_3/mmc", "property": "refractive index and optical absorption", "method": {"name": "r²SCAN+rVV10 by independent particles, moved to HSE06's gap, without excitons, local fields, phonons or spin–orbit coupling", "program": "dft", "known_error": "In our tests on 54 crystals with direct gaps over 1.2 eV, it missed the refractive index measured below the gap by 3% on average, while Abbe numbers were about a quarter too high, and absorption near the edge was often only half the measured."}, "notes": ["r²SCAN+rVV10 misplaces the f levels of La, so the transitions from or to them are unreliable.", "The onsets share the error of HSE06's gap. In our tests on 150 semiconductors to which it gave 1 to 4 eV, HSE06 missed the measured gap by 0.3 eV on average, and was up to about 1 eV too narrow in ionic ones.", "The remaining notes are on the crystal's structure and ground state.", "The gap in r²SCAN+rVV10 is typically 20 to 30% too narrow, by our tests."], "values": {"refractive_index_at_long_wavelengths": 2.66, "electronic_permittivity": 7.1, "refractive_index_at_589_nm": 2.94, "refractive_index_at_589_nm_by_polarisation": {"across c": 2.93, "along c": 2.95}, "birefringence_at_long_wavelengths": 0.021, "birefringence_at_589_nm": 0.019, "abbe_number": null, "onset_of_direct_absorption_at_1_per_μm_eV": 2.66, "onset_above_band_gap_eV": 0.7, "onset_of_direct_absorption_at_10_per_μm_eV": 2.95, "direct_absorption_at_589_nm_per_μm": 0, "efficiency_of_an_ideal_solar_cell_0.5_μm_thick_by_direct_absorption_percent": 6.8}, "structure": {"cell": {"a": 4.215, "c": 14.838}, "sites": [["La", "2a", 0, 0, 0], ["In", "2c", "1/3", "2/3", 0.25], ["S", "4f", "1/3", "2/3", 0.6051]], "relaxed_in": "r²SCAN+rVV10", "starting_structure": "a calculated one from the Alexandria database"}, "ground_state": {"method": "r²SCAN+rVV10", "program": "dft", "energy_above_hull_meV_per_atom": 150, "magnetic_order": "none"}, "notes_on_the_results": {"notes": ["Every transition is moved up by 0.40 eV, which makes the least direct gap 2.40 eV, as in HSE06. The band gap in HSE06 is 1.95 eV, and without phonons nothing is absorbed between the two.", "The transition across r²SCAN+rVV10's least direct gap, at M, is forbidden or nearly so: its Kane energy 2|p|²/m is under 0.01 eV. The first transition at that point whose mean Kane energy is 1 eV or more lies 0.77 eV higher.", "Up to 9 eV, the mean ε₂, smoothed by 0.1 eV, has peaks of 5.2 at 3.2 eV, 13 at 4.3 eV and 16 at 5.2 eV.", "The mean index rises by 0.3094 from 656 to 486 nm, for an Abbe number of 6.3, which doesn't count, since the crystal absorbs at or near those wavelengths.", "Sunlight (AM1.5G) offers 15.6 mA/cm² above the band gap of 1.95 eV, of which a film 500 nm thick on a mirror, with no reflection at its front, absorbs 4.5 by direct transitions. With only the radiative loss of a perfect absorber with that gap, a film's efficiency would be 6.8%. With so indirect a gap a real film also absorbs with a phonon's help, as silicon does, and could be far more efficient."]}, "run_times": {"this_property": ["HSE06 single point (8 atoms, 72 k-points): 16 s on 16 vCPUs (AMD EPYC).", "r²SCAN+rVV10 single point with independent-particle optics, 2 runs (8 atoms, 98 k-points): 28 s (1 k-point for the optics, 40 empty bands) and 7.2 min (65 empty bands, k·p interpolation between the k-points) on 4 vCPUs (AMD EPYC).", "Together these used 35 vCPU-minutes."]}}